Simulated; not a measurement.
{"material": "amorphous Ge₄₇Sb₁₅Se₃₈", "family": "selector and phase-change alloys", "design": {"base": "Ge", "second": "Se", "second_percent": 38, "third": "Sb", "third_percent": 15, "fourth": null, "fourth_percent": 0}, "nominal_atomic_percent": {"Ge": 47.0, "Sb": 15.0, "Se": 38.0}, "method": "A learned potential (a NEP) cooled 6 melts of about 100 atoms (starting temperature 1200 K) at 0.7 K/ps, under 0.3 GPa, and another, PET-MAD, annealed them. r²SCAN+rVV10 then relaxed each glass's atoms and volume at 0 K. The melts were cooled under a load, which was chosen to bring six trial glasses near their measured densities. So fast a quench leaves more disorder than a real glass has, and the composition may really crystallise or unmix. The cells were relaxed in r²SCAN+rVV10 at one k-point, without spin, first by VASP and then more tightly by our DFT code, which moved a cell's atoms by up to 0.67 Å. The density, the neighbours, the spectrum and HSE06's levels are our DFT code's, of the cells as it left them. The moduli, the formation energy and any dielectric constant are VASP's, of the cells as VASP had left them. A cell counts as relaxed if no force is over 0.15 eV/Å. A learned potential proposes how the ions follow a strain or a field, and directions in which it slides are pinned. That can leave one cell's modulus a fifth too high. The moduli are Voigt's averages, an upper bound. Neighbours are counted within 0.4 Å of the sum of their covalent radii but not across four-membered rings, and their means are over the atoms. The mean bond length averages each kind of bond's median. The formation energy is from the elements' crystals and molecules, whose runs had their own cutoff and k-meshes, with no correction. The electrons' responses are plain r²SCAN's. The spectrum is our DFT code's, of independent electrons on a 2×2×2 mesh, with the empty bands raised by HSE06's shift. Tauc's line is fitted where α is 100,000 to 400,000 per cm. The index is at 1550 nm, from that spectrum alone. The index leaves out the defects' absorption, below the Tauc gap or under 0.25 eV in r²SCAN. A nearly gapless cell's index can be a fifth from the others'. In plain r²SCAN the mean gap of the cells is 0.50 eV at Γ, but 0.29 eV on the spectrum's mesh, so a gap at Γ can overstate a cell's band gap.", "check_against_measurements": {"summary": "Against measurements on chalcogenide films and glasses, this method's mean error, and its root-mean-square error in a change, were: density 3% low and 4% (32 cases, and 1 with no value); Young's modulus 14% low and 20% (32 cases); index 7% high and 11% (18 cases); dielectric constant κ 4% high and 24% (8 cases, and 2 with no value); Tauc gap 22% low and 29% (27 cases). Over amorphous materials of all sorts, they were 1% high and 2% for 50 bond lengths, and 1% high and 13% for 53 coordination numbers. Between like materials the Tauc gap did no better than predicting no change. There were too few cases to judge dielectric constant κ. No formation energy or thermal conductivity was compared. The check didn't have our DFT code's relaxation, spectra and levels, so the errors with those are untested.", "properties": {"density": {"bar": "met", "least_change_taken_as_resolved": "10%"}, "Young's modulus": {"bar": "missed, with an error in a change of 20%, against a bar of 13% and 44% for predicting no change", "least_change_taken_as_resolved": "22%"}, "refractive index": {"bar": "missed, with an error in a change of 11%, against a bar of 3.5% and 22% for predicting no change", "least_change_taken_as_resolved": "13%"}, "mean bond length": {"bar": "missed, with an error in a change of 2.7% among films, against a bar of 2% and 22% for predicting no change", "least_change_taken_as_resolved": "4%"}, "mean coordination number": {"bar": "missed, with an error in a change of 13% (15% among films), against a bar of 10% and 69% for predicting no change", "least_change_taken_as_resolved": "17%"}}, "failed": {"Tauc gap, between like materials": "an error in a change of 29%, against a bar of 9% and 24% for predicting no change"}}, "density_g_per_cm3": {"mean": 5.076, "standard_error": 0.02, "cells": 6}, "youngs_modulus_gpa": null, "refractive_index": {"mean": 4.209, "standard_error": 0.049, "cells": 6}, "tauc_gap_ev": {"mean": 0.594, "standard_error": 0.024, "cells": 6}, "mean_coordination": {"mean": 3.13, "standard_error": 0.018, "cells": 6}, "mean_bond_length_angstrom": {"mean": 2.532, "standard_error": 0.003, "cells": 6}, "formation_energy_ev_per_atom": {"mean": -0.044, "standard_error": 0.003, "cells": 6}, "reuss_lower_bound_on_youngs_modulus_gpa": null, "neighbours": {"Ge": {"Ge": {"number": 1.631, "median_distance_angstrom": 2.495}, "Sb": {"number": 0.567, "median_distance_angstrom": 2.709}, "Se": {"number": 1.592, "median_distance_angstrom": 2.439}}, "Sb": {"Ge": {"number": 1.778, "median_distance_angstrom": 2.709}, "Sb": {"number": 0.733, "median_distance_angstrom": 2.914}, "Se": {"number": 0.744, "median_distance_angstrom": 2.679}}, "Se": {"Ge": {"number": 1.969, "median_distance_angstrom": 2.439}, "Sb": {"number": 0.294, "median_distance_angstrom": 2.679}}}, "spectrum": {"note": "Near and below the gap it includes the defect states that so fast a quench leaves. There one cell's transition can dominate, and so coarse a mesh can exaggerate it. Points that those lowest transitions dominate are left out.", "photon_energy_ev": [0.1, 1.1, 1.6, 2.1, 2.6, 3.1, 3.6], "epsilon_2": [0.0, 5.816, 8.786, 10.7, 12.687, 13.582, 13.745]}, "each_cells_hse06_gap_between_levels_at_gamma_ev": [0.836, 0.787, 0.836, 0.52, 0.763, 0.662], "hse06_shift_of_the_spectrum_ev": 0.294, "each_cells_refractive_index": [4.137, 4.312, 4.208, 4.011, 4.318, 4.276], "notes_on_the_results": {"why_null": "Values of youngs_modulus_gpa and reuss_lower_bound_on_youngs_modulus_gpa that aren't known to be sound are left out.", "remarks": ["Cell 1 gave no response to a field. As VASP had left it, its gap in r²SCAN is under 0.25 eV on the spectrum's finer mesh, which is too narrow for a finite field, and its response is left out.", "Cell 2 gave no response to a field. As VASP had left it, its gap in r²SCAN is under 0.25 eV, which is too narrow for a finite field.", "Cell 4 gave no response to a field. As VASP had left it, its ε∞ was very uneven or far too large, as a level in the gap can make it, and is left out.", "HSE06's highest filled and lowest empty levels at Γ may be a defect's.", "HSE06's shift is how much further apart it puts the six levels on each side of the gap, on average, than r²SCAN does.", "Tauc's line is fitted to the cells' mean r²SCAN spectrum of independent electrons, raised by HSE06's shift, where α is 100,000 to 400,000 cm⁻¹.", "The cells that have a spectrum have a mean density of 5.076 g/cm³.", "These cells' mean spectrum absorbs at the index's wavelength (α is about 40,000 cm⁻¹), so that figure is the real part."]}, "run_times": ["melt and quench on a learned NEP in LAMMPS, and an anneal on PET-MAD-S 1.6, 6 runs (97 to 103 atoms): 1,247 to 1,454 s each on 4 vCPUs (AMD EPYC).", "r²SCAN+rVV10 relaxation in our DFT code, 6 runs (97 to 103 atoms): 57 to 537 s each on 8 vCPUs (AMD EPYC, Intel Xeon).", "r²SCAN optical spectrum and HSE06 levels in our DFT code, 6 runs (97 to 103 atoms): 133 to 351 s each on 16 vCPUs (AMD EPYC, Intel Xeon)."]}